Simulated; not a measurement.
{"formula": "KNa2O(OH)", "space_group": "I4mm", "property": "point defect", "of": {"defect": "Mg on Na's site"}, "method": {"name": "DD-RSH-CAM supercell at one k-point, with the atoms held where r²SCAN left them after a search in PBEsol, and corrected for its size", "program": "VASP 6.6.1, with our DFT code for the band gap and the permittivities, and pydefect 0.10.1 for the correction", "known_error": "Seventeen donors' levels were 0.19 eV from measured ones on average, but the six deeper than 0.1 eV were 0.4 off and the worst 1.7."}, "notes": ["Charges from +1 to −1 were calculated, in a supercell of 54 atoms whose images lie 9.8 Å apart. There, at one mean-value k-point, away from Γ, VASP relaxed nine defect structures with PBEsol, and then, with r²SCAN, the best at each charge that the defect held. A relaxation stops, often at its first step in the second functional, once it is predicted to gain under 4 meV more in the first or 8 meV in the second, and that gain is counted. One that runs out of steps may have up to 50 meV left. The size correction (after Kumagai and Oba) uses a static permittivity of 8.2 to 14.2 by axis.", "Only the nearest neighbours are listed, so longer bonds may be left out.", "The remaining notes are on the crystal's structure and ground state.", "The gap in r²SCAN is typically 20 to 30% too narrow, by our tests."], "caution": "Some of these results are doubtful; see the notes after them.", "values": {"host_band_gap_eV": 6.13, "stable_charges": [1, 0, -1], "transition_levels": [{"charges": "+1/0", "above_valence_band_eV": 6.09, "below_conduction_band_eV": 0.04, "kind": "shallow donor"}, {"charges": "0/-1", "above_valence_band_eV": 6.13, "below_conduction_band_eV": 0.0}]}, "structure": {"cell": {"a": 3.901, "c": 10.448}, "sites": [["K", "2a", 0, 0, 0], ["Na", "4b", 0, 0.5, 0.2416], ["O", "2a", 0, 0, 0.364], ["O", "2a", 0, 0, 0.6302], ["H", "2a", 0, 0, 0.4601]], "relaxed_in": "r²SCAN", "starting_structure": "a calculated one, made by putting other elements into a structure from the Materials Project or the Crystallography Open Database and relaxing it with the learned potential PET-OMat"}, "ground_state": {"method": "r²SCAN", "program": "our DFT code", "energy_above_hull_meV_per_atom": 41, "magnetic_order": "none"}, "notes_on_the_results": {"notes": ["VASP then ran DD-RSH-CAM on three of the defect's structures and on the perfect cell, with the atoms held. Those are the states that were stable in r²SCAN or might become so, and the hybrid hasn't tested any other charge. The valence-band top is the perfect cell's highest level, moved by r²SCAN's step from its k-point to the true top, and the gap of 6.1 eV is DD-RSH-CAM's by our DFT code. DD-RSH-CAM's share of exact exchange falls from 100% at short range to 37% at long range, which is the inverse of the crystal's electronic permittivity, and is half way between at 0.4 Å.", "As the Fermi level rises through the gap, the defect's charge goes from +1 to 0, then −1. (+1/0) is shallow: no deeper state of its electron was found, and a hydrogen-like model with a calculated band mass of 0.41 free-electron masses binds it by roughly 0.04 eV. (0/−1) lies 6.13 eV above the valence-band top and 0.00 eV below the conduction-band bottom.", "Counting from the valence-band top, the study from r²SCAN's energies, in HSE06's gap of 3.8 eV, has (+1/0) shallow, about 0.04 eV from the conduction-band bottom by a hydrogen-like model.", "At a charge of +1, it has 4 O at 1.95 to 2.06 Å and 4 Na at 2.82 Å, where Na had 4 O at 2.27 to 2.33 Å and 4 Na at 2.76 Å. At a charge of −1, it has 2 O at 1.95 Å and 4 Na at 2.82 Å, where Na had 4 O at 2.27 to 2.33 Å and 4 Na at 2.76 Å (of which 2 O are now 3.48 Å away), and lies 0.8 Å off the site.", "In DD-RSH-CAM some of the charge is in a band at a charge of 0, so that state is left out.", "At a charge of −1 the extra electrons spread widely from each of the search's usual starting structures that settled in PBEsol, whose conduction band lies too low. So three distorted starting structures were relaxed again at a k-point where that band lies 0.88 eV higher. The lowest structure that kept those electrons localised was relaxed in r²SCAN at the usual k-point, and kept them there too.", "These further numbers aren't settled. A state at a charge of 0 isn't counted, since some of the charge is in a band. If it is counted, then by DD-RSH-CAM's own states, at +1, 0 and −1, (+1/0) lies 0.21 eV below the conduction-band bottom. The energy of so spread an electron depends on the cell. At its one k-point, the perfect crystal's lowest empty level lies 0.82 eV above the conduction-band bottom, and the electron gains up to 0.74 eV by exchange with itself.", "A shallow level's depth isn't the hybrid's own, since the model takes its mass and permittivity from the study in r²SCAN. The level (0/−1) lies so near the conduction-band bottom that the charge −1 may not be stable. In our tests on nine oxides of Zn, Cd or main-group metals, DD-RSH-CAM's gap was always wider than the measured one, by 0.7 eV on average. So this gap may be too wide, and levels may lie nearer one edge or both than is given."]}, "run_times": {"this_property": ["Our DFT code, r²SCAN DFPT permittivity and Born charges with their ground state (6 atoms, 128 k-points, further k-points of its own for the field's response): 12 s on 4 vCPUs (Intel Xeon).", "Our DFT code, RPA@r²SCAN dielectric matrix at one q-point with its ground state (6 atoms, 9 k-points, 714 empty bands, 150 eV screening cutoff): 12 s on 4 vCPUs (Intel Xeon).", "Our DFT code, DD-RSH-CAM single point (6 atoms, 147 k-points): 3.3 min on 16 vCPUs (Intel Xeon).", "Our DFT code, DD-RSH-CAM's screened stand-in single point with band energies, 2 runs (6 atoms, 147 k-points): 3.9 min (bands at 2 k-points) and 5.2 min (bands at 1 k-point) on 16 vCPUs (Intel Xeon).", "Our DFT code, r²SCAN single point (6 atoms, 128 k-points): 5 s on 4 vCPUs (Intel Xeon).", "Our DFT code, HSE06 single point with band energies, 2 runs (6 atoms, 147 k-points): 2.6 min (bands at 2 k-points) and 2.7 min (bands at 1 k-point) on 16 vCPUs (Intel Xeon).", "Our DFT code, r²SCAN single point with band energies (6 atoms, 243 k-points, bands at 4 k-points): 5 s on 4 vCPUs (Intel Xeon).", "Our DFT code, r²SCAN DFPT Γ-point phonons, permittivity and Born charges with their ground state (6 atoms, 128 k-points, further k-points of its own for the field's response): 17 s on 4 vCPUs (Intel Xeon).", "pydefect, finite-size charge corrections, 11 runs: 2 to 3 s each on 4 vCPUs (AMD EPYC), summing to 32 s.", "Its runs, timed or not, include those on the perfect crystal, and the semilocal search for the defect's structures."]}}